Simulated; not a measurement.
{"defect": "interstitial C", "place": "in the electrode's outer plane at interface 1", "stack": "amorphous HfO₂ and amorphous SiO₂ between TiN(001) electrodes with 1.7 more O per nm²", "series": ["Interstitial C, in a stack of amorphous HfO₂ and amorphous SiO₂ between TiN(001) electrodes with 1.7 more O per nm², by its depth", "Interstitials at interface 1, in a stack of amorphous HfO₂ and amorphous SiO₂ between TiN(001) electrodes with 1.7 more O per nm², by the element"], "model": "The clean cell has 311 atoms and an area of 116 Å², with sides of 10.8 and 10.8 Å. It repeats the electrode and the oxide with no vacuum, so it's a shorted capacitor with two interfaces, whose outer planes of metal are 23.0 Å apart. The amorphous HfO₂ lies at interface 1 and reaches 12.2 Å from it, and the amorphous SiO₂ at interface 2. The electrode is 5 atomic planes of rock-salt TiN(001). It has r²SCAN's lattice. The oxide has 2 O atoms beyond its formula for each interface. So thin a glass lies partly in layers along the electrodes. The clean stack has fields of its own, which a charged defect feels: its bands fall towards the boundary between the oxides from both sides, by about 1.2 eV through the SiO₂. The learned potential PET-MAD melted the oxide and cooled it over 19 ps to its bulk's density, with springs that kept the electrode whole, the silica fully bonded and the layers from mixing. r²SCAN took the lowest of 3 such stacks, tried 56 local disturbances on it (none of the last round lowered it by over 0.06 eV), and relaxed its atoms and period. It is one model, and a real interface has many structures. A barrier comes from a straight line through the oxide's inner potentials, extended towards the metal, though in a glass they can bend. ", "method": "Plane-wave PAW DFT, with waves that fade out about a cutoff of 510 eV and end at 561, a shifted 2×2×1 k-mesh and 0.2 eV of Gaussian smearing, extrapolated to none. The meta-GGA r²SCAN relaxed all the atoms. The screened hybrid HSE06, the meta-GGA LAK and the GGA PBEsol are single points on its structures. Each functional's last run had a search for lower electronic states, and a free spin unless a note says otherwise. A hybrid gives the oxide the widest gap of these, and is the least suited to the metal. The learned potential PET-MAD tried it in 14 voids of this region, and relaxed 26 more starts around the best. r²SCAN relaxed 2 of the resulting forms. Before r²SCAN's lowest form was chosen, another learned potential relaxed 64 distortions of the best so far, which gave no new form to try. The lattice is the clean stack's. Every formation energy includes r²SCAN's step to a 4×4×1 mesh, which is +0.03 eV. The oxide's band edges are its bulk's in the same functional, lined up by the potential at its inner atoms. A glass's lie in the tails of its bands. The cell is neutral, so any charge on the defect comes from the electrodes, whose Fermi level sets it. Every value is for this cell's 8.6 × 10¹³ defects per cm², with no correction to a lone defect. Inside the oxide that density favours smaller charges, lowers a positive defect's levels and raises a negative one's. No value has vibrations or temperature.", "known_errors": "Against 10 measured barriers for electrons, in stacks with stoichiometric interfaces, HSE06 was 1.34 eV off on average (42% of their size), mostly too low. That failed our check, as it did no better between like cases than predicting no change. Against 8 measured barriers for electrons, in stacks with oxidised interfaces, HSE06 was 0.80 eV off on average (25% of their size), mostly too low. That failed our check, as it did no better between like cases than predicting no change. A defect's shift of the barrier had the measured sign in 9 of 9 cases in HSE06, as a median over sites, though 7 of those medians were under 0.1 eV. No formation energy or size of a shift was checked. Where this model's barriers differ from a real gate's, a defect inside the oxide can take another charge there, and its energy differs by about its charge times that. In r²SCAN, doubling the cell's area (at one k-point) lowered the formation energies of charged defects inside the oxide by 0.07 to 0.21 eV in HfO₂ (four cases, averaging 3.5% of their mean size) and by 0.4 to 0.5 eV in SiO₂ (three, 23%). It moved two in amorphous Al₂O₃ by −0.1 and +0.7 eV, the second of which had rebuilt the small cell's glass, and two at an interface by up to 0.06 eV. A harder search, from other random starts, agreed within 0.02 eV in 22 of 23 sampled cases, and lowered one O vacancy in a glass by 1.4 eV (23%). Both used only PET-MAD. Further starts from another learned potential lowered 5 of 50 cases by over 0.1 eV, by a median of 0.4 eV (19%) and up to 4.8, and the method says whether this case had those. No search annealed, so a lower form can still be missed, above all in a glass.", "notes": ["In r²SCAN the bonding also changed over 5 Å from the defect (5 bonds), which is particular to this model, and the bands' shifts include that dipole."], "conventions": "A formation energy exchanges atoms with graphite. A solid element has its r²SCAN structure and no spin. Edges and peaks count from the Fermi level, and the near atoms' places from the defect, with z rising through the oxide from interface 1 to 2. The barrier runs from the Fermi level to the oxide's conduction edge. The bands' shift fades towards a far electrode because the two are shorted. The barrier's shift follows that of the bands back to the nearer interface, and a positive one raises the electrode's effective work function.", "formation_energy_eV": {"HSE06": 1.21, "LAK": 1.47, "r²SCAN": 1.41, "PBEsol": 1.4}, "shift_of_that_barrier_eV": {"HSE06": -0.02, "LAK": -0.01, "r²SCAN": -0.01, "PBEsol": -0.01}, "agreement_of_the_functionals": {"formation_energy": "the same sign in all, with a spread of 0.26 eV, or 19% of its mean size", "shift_of_the_barrier": "within 0.02 eV of zero in all, with a spread of 0.01 eV"}, "relaxed_structure": {"r²SCAN": {"bonds_angstrom": {"C312": {"Ti93": 2.07, "Ti129": 2.17, "Ti116": 2.18, "Ti130": 2.19, "Ti123": 2.23}}, "new_bonds_between_host_atoms_angstrom": {"N111–Hf201": 2.32, "Hf137–O178": 2.39}, "broken_bonds_angstrom": {"Ti93–N111": 3.31, "N111–Ti123": 3.09, "N111–Ti130": 2.99, "Hf136–O142": 3.07, "O183–Hf200": 2.95, "O192–Hf204": 2.84, "O203–Hf227": 3.13}, "largest_move_of_a_host_atom_angstrom": {"within 5 Å": 1.17, "beyond": 0.3}, "near_atoms_angstrom": {"C312": [0.0, 0.0, 0.0], "N111": [0.49, 0.58, 1.15], "Ti93": [-0.03, 0.02, -2.07], "Ti129": [2.15, 0.32, -0.12], "Ti116": [-0.5, 2.12, 0.01], "Ti130": [0.37, -2.16, -0.06], "Ti123": [-2.17, -0.5, 0.03], "O219": [-1.89, -0.34, 2.03], "N89": [-2.11, -0.42, -2.07], "N103": [0.39, -2.07, -2.12], "N82": [-0.46, 2.09, -2.1], "N99": [2.06, 0.41, -2.13], "Hf199": [-0.01, -0.52, 2.96], "N127": [2.51, -1.65, -0.06], "O224": [0.58, -2.18, 1.99], "N112": [-2.51, 1.65, 0.13], "N105": [-1.7, -2.5, -0.02]}}}, "other_minima_without_the_electronic_search": {"r²SCAN": [{"eV_higher": 0.77, "bonded_to": "two Hf, two Ti and one N"}]}, "electrons": {"HSE06": {"oxide_edges_nearest_the_defect_in_the_clean_stack_eV": {"valence": -4.18}, "bader_charges": {"C312": -0.89, "N111": -1.52, "Ti93": 1.87, "Ti129": 1.87, "Ti116": 1.9, "Ti130": 1.92, "Ti123": 2.02}, "their_changes_from_the_clean_stack": {"N111": 0.35, "Ti93": 0.08, "Ti129": -0.01, "Ti116": -0.02, "Ti130": -0.03, "Ti123": 0.01}, "spin_on_the_near_atoms_muB": 0.0, "shift_of_the_oxide's_bands_eV_by_distance_from_that_interface": {"5 Å": 0.09, "8 Å": 0.0, "11 Å": -0.05, "15 Å": -0.05, "18 Å": -0.03}}, "LAK": {"oxide_edges_nearest_the_defect_in_the_clean_stack_eV": {"valence": -3.49}, "bader_charges": {"C312": -0.9, "N111": -1.57, "Ti93": 1.9, "Ti129": 1.9, "Ti116": 1.92, "Ti130": 1.94, "Ti123": 2.03}, "their_changes_from_the_clean_stack": {"N111": 0.33, "Ti93": 0.08, "Ti129": 0.0, "Ti116": -0.02, "Ti130": -0.02, "Ti123": 0.01}, "spin_on_the_near_atoms_muB": 0.0, "shift_of_the_oxide's_bands_eV_by_distance_from_that_interface": {"5 Å": 0.1, "8 Å": 0.01, "11 Å": -0.04, "15 Å": -0.04, "18 Å": -0.02}}, "r²SCAN": {"oxide_edges_nearest_the_defect_in_the_clean_stack_eV": {"valence": -3.34}, "bader_charges": {"C312": -0.85, "N111": -1.5, "Ti93": 1.83, "Ti129": 1.82, "Ti116": 1.85, "Ti130": 1.87, "Ti123": 1.96}, "their_changes_from_the_clean_stack": {"N111": 0.33, "Ti93": 0.07, "Ti129": -0.01, "Ti116": -0.02, "Ti130": -0.02, "Ti123": 0.0}, "spin_on_the_near_atoms_muB": 0.0, "shift_of_the_oxide's_bands_eV_by_distance_from_that_interface": {"5 Å": 0.09, "8 Å": 0.01, "11 Å": -0.04, "15 Å": -0.04, "18 Å": -0.02}}, "PBEsol": {"oxide_edges_nearest_the_defect_in_the_clean_stack_eV": {"valence": -2.91}, "bader_charges": {"C312": -0.8, "N111": -1.41, "Ti93": 1.72, "Ti129": 1.72, "Ti116": 1.75, "Ti130": 1.77, "Ti123": 1.85}, "their_changes_from_the_clean_stack": {"N111": 0.33, "Ti93": 0.06, "Ti129": -0.02, "Ti116": -0.02, "Ti130": -0.02, "Ti123": 0.0}, "spin_on_the_near_atoms_muB": 0.0, "shift_of_the_oxide's_bands_eV_by_distance_from_that_interface": {"5 Å": 0.08, "8 Å": 0.01, "11 Å": -0.03, "15 Å": -0.04, "18 Å": -0.02}}}, "run_times": ["survey of an interstitial's places with the learned potential PET-MAD (312 atoms): 261 s on 16 vCPUs (AMD EPYC).", "search of the defect's forms with the learned potential PET-MAD (312 atoms): 598 s on 16 vCPUs (AMD EPYC).", "relaxation with r²SCAN, 4 runs (311 to 312 atoms): 142 to 1,345 s each on 16 vCPUs (AMD EPYC, AMD EPYC 9755, Intel Xeon).", "single point with r²SCAN, 4 runs (311 to 312 atoms): 365 to 1,134 s each on 32 vCPUs (AMD EPYC, Intel Xeon).", "relaxations with a learned potential, and not DFT (312 atoms): 9 s on one shared H100.", "single point with HSE06, 2 runs (311 to 312 atoms): 335 to 339 s each on one H100.", "run in the DFT code that needed a larger machine (312 atoms): 2,735 s on 60 vCPUs (AMD EPYC).", "single point with LAK, 2 runs (311 to 312 atoms): 738 to 1,033 s each on 32 vCPUs (AMD EPYC, Intel Xeon).", "single point with PBEsol, 2 runs (311 to 312 atoms): 500 to 1,305 s each on 32 vCPUs (AMD EPYC, Intel Xeon)."]}